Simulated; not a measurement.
{"conductor": "CoSi2 (fluorite)", "space_group": "Fm-3m (225)", "shape": "a free-standing (111) film with both faces ending in Si that, as cut, lies 0.77 Å above the next layer, of Co", "atoms_in_the_bare_cut's_repeat": "Co4Si8", "cover_on_the_upper_face": "N", "nominal_thickness_nm_at_r²SCAN's_lattice": 1.23, "series": ["The (111) films of CoSi2 (fluorite) with both faces ending in Si that, as cut, lies 0.77 Å above the next layer, of Co, with N on the upper face", "Covers on the 1.23 nm (111) film of CoSi2 (fluorite) with both faces ending in Si that, as cut, lies 0.77 Å above the next layer, of Co"], "about": "The ballistic conductance counts the channels that are open along the current, with the atoms at rest. It's the most that this perfect periodic structure could pass, with ideal contacts, and isn't a resistivity: a real line conducts far less once it's longer than a mean free path, and roughness can scatter its surface's states most.", "method": "Plane-wave PAW DFT in VASP, in r²SCAN, PBEsol and RPBE, at 450 eV, with the datasets N, Si and Co, about 13 Å of vacuum and no dipole correction. The structure is r²SCAN's, and in PBEsol and RPBE it's scaled evenly to that method's own bulk volume, without being relaxed again. The self-consistent run, which gives the work function, has a Gaussian smearing of 0.06 eV, and k-points that span 60 Å or more. In its fixed potential we took the bands and their slopes at 3470 k-points in r²SCAN, on a mesh that is 3 times as fine near the Fermi level. Our own script then continued each level linearly across its cell of that mesh, found the chemical potential at 300 K, and averaged the number of open channels over the electrons' energies. The bulk's values are calculated likewise, along the same direction. The nominal thickness is that of a layer that holds the conductor's atoms at the bulk's mean volume for an atom. The adsorption energy is over the bare film and half of a molecule of N2, at 0 K and with no zero-point energy, so a negative one binds. 1 fΩ m² is 10⁻¹⁵ Ω m², and one quantum is 77.5 µS.", "structure_found_by": "It's a flat cut through the crystal. It keeps r²SCAN's bulk lattice along its plane, in the shortest repeat. PBEsol relaxed all its atoms, both as cut and from a shaken start with no symmetry. The shaken one ended no lower, to within 5 meV, so r²SCAN then relaxed the other. Longer repeats and other packings weren't searched, so it needn't be the lowest form, and a real film might reconstruct or break up. One N atom in each repeat was then set on the upper face at 6 places in turn, and the whole film was shaken and relaxed in PBEsol. Those ended up to 0.00 eV apart, and r²SCAN relaxed the lowest, in any symmetry that it nearly had and that cost it no energy. Other coverages, other orders and starts beneath the face weren't tried. The cover has one atom in each repeat of the bare film, or 8.2 per nm². It's perfectly ordered, so it changes the bands but scatters nothing. Its atoms lie 3.8 Å apart, in rows that are 3.3 Å apart and run at 60° to [10-1] and 30° to [1-21]. r²SCAN's relaxation has 0.1 eV of smearing, and k-points that span 40 Å or more. With those it also tried a start with parallel moments and one with mixed signs. No moment of 0.1 μB stayed that lowers the cell by 3 meV, so the final runs start with no spin.", "tests": "Our sums gave free electrons' exact conductance within 1% in one, two and three dimensions, but they can miscount at a node or a small gap, usually upwards, unless the mesh there is very fine. Several metals' bulk conductances are within about 1% of those that a second code, our DFT code, gave by another method, and CoSi's and CuAl2's within 3%. A finer mesh moved most tested bulks' by at most about 1%. In seven films, of Cu, Ru, Mo, NiAl, MoP, CoSi and NbAs, a cutoff of 600 eV, 5 Å more vacuum, denser k-points or a finer mesh for the bands moved r²SCAN's conductance by at most 1.1%, its excess energy by 0.4% and its work function by 0.03 eV (0.7%). ", "lab_check": "The conductance hasn't been checked against measurements. The work functions missed our check, on 24 clean faces of ten elements, in films of 1.5 nm or more, against Derry, Kern and Worth's recommended values (as arXiv:1902.07811 quotes them). On average r²SCAN's were 0.28 eV (5.9%) off, PBEsol's 0.20 eV (4.2%) and RPBE's 0.41 eV (8.7%), mostly too low, where our mark was 5%. Their changes between faces were 38 to 43% off, against a mark of 35%, though about 89% had the right sign.", "results": {"r²SCAN": {"ballistic_conductance_along": {"[10-1]": {"in_quanta_of_2e2_over_h_per_nm_of_width": 11.1, "per_area_of_the_cross_section_per_fOhm_m2": 0.7, "the_bulk's_per_fOhm_m2": 0.799, "over_the_bulk's": 0.877, "over_the_bare_film's": 0.815, "quanta_with_the_chemical_potential_shifted_by_eV": {"-0.2": 10.6, "-0.1": 11.0, "+0.1": 10.3, "+0.2": 9.25}, "conductivity_over_the_bulk's_if_all_states_had_one_lifetime": 0.578}, "[1-21]": {"in_quanta_of_2e2_over_h_per_nm_of_width": 11.5, "per_area_of_the_cross_section_per_fOhm_m2": 0.723, "the_bulk's_per_fOhm_m2": 0.812, "over_the_bulk's": 0.891, "over_the_bare_film's": 0.847, "quanta_with_the_chemical_potential_shifted_by_eV": {"-0.2": 10.8, "-0.1": 11.4, "+0.1": 10.4, "+0.2": 9.35}, "conductivity_over_the_bulk's_if_all_states_had_one_lifetime": 0.58}}, "density_of_states_at_the_chemical_potential_per_eV_and_atom_of_the_conductor": 0.463, "the_bulk's_density_of_states": 0.32, "mean_of_the_two_faces'_work_functions_eV": 5.39, "adsorption_energy_eV_per_atom": 1.26}, "PBEsol": {"lengths_scaled_by": 0.9999, "ballistic_conductance_along": {"[10-1]": {"in_quanta_of_2e2_over_h_per_nm_of_width": 11.1, "per_area_of_the_cross_section_per_fOhm_m2": 0.698, "the_bulk's_per_fOhm_m2": 0.804, "over_the_bulk's": 0.869, "over_the_bare_film's": 0.812, "quanta_with_the_chemical_potential_shifted_by_eV": {"-0.2": 10.6, "-0.1": 10.9, "+0.1": 10.2, "+0.2": 9.05}, "conductivity_over_the_bulk's_if_all_states_had_one_lifetime": 0.566}, "[1-21]": {"in_quanta_of_2e2_over_h_per_nm_of_width": 11.4, "per_area_of_the_cross_section_per_fOhm_m2": 0.722, "the_bulk's_per_fOhm_m2": 0.819, "over_the_bulk's": 0.882, "over_the_bare_film's": 0.845, "quanta_with_the_chemical_potential_shifted_by_eV": {"-0.2": 10.8, "-0.1": 11.3, "+0.1": 10.3, "+0.2": 9.15}, "conductivity_over_the_bulk's_if_all_states_had_one_lifetime": 0.57}}, "density_of_states_at_the_chemical_potential_per_eV_and_atom_of_the_conductor": 0.49, "the_bulk's_density_of_states": 0.337, "mean_of_the_two_faces'_work_functions_eV": 5.34, "adsorption_energy_eV_per_atom": 1.01}, "RPBE": {"lengths_scaled_by": 1.0134, "ballistic_conductance_along": {"[10-1]": {"in_quanta_of_2e2_over_h_per_nm_of_width": 10.8, "per_area_of_the_cross_section_per_fOhm_m2": 0.674, "the_bulk's_per_fOhm_m2": 0.783, "over_the_bulk's": 0.86, "over_the_bare_film's": 0.804, "quanta_with_the_chemical_potential_shifted_by_eV": {"-0.2": 10.4, "-0.1": 10.7, "+0.1": 10.0, "+0.2": 8.91}, "conductivity_over_the_bulk's_if_all_states_had_one_lifetime": 0.561}, "[1-21]": {"in_quanta_of_2e2_over_h_per_nm_of_width": 11.3, "per_area_of_the_cross_section_per_fOhm_m2": 0.701, "the_bulk's_per_fOhm_m2": 0.798, "over_the_bulk's": 0.879, "over_the_bare_film's": 0.841, "quanta_with_the_chemical_potential_shifted_by_eV": {"-0.2": 10.5, "-0.1": 11.1, "+0.1": 10.2, "+0.2": 9.03}, "conductivity_over_the_bulk's_if_all_states_had_one_lifetime": 0.579}}, "density_of_states_at_the_chemical_potential_per_eV_and_atom_of_the_conductor": 0.503, "the_bulk's_density_of_states": 0.354, "mean_of_the_two_faces'_work_functions_eV": 5.21, "adsorption_energy_eV_per_atom": 1.49}}, "agreement_on_the_conductance_per_area": {"[10-1]": {"range_across_methods_as_percent_of_their_mean": 4, "it_is": "below the bulk's in every method"}, "[1-21]": {"range_across_methods_as_percent_of_their_mean": 3, "it_is": "below the bulk's in every method"}}, "inside_the_film": {"about": "In r²SCAN. The shares of the conductance along [10-1] weigh each state by its projections on the atoms' spheres, which favour d orbitals.", "layers": 12, "spacings_of_the_top_layers_in_the_bulk_and_here_A": [[0.767, 0.996], [0.767, 0.769], [1.534, 1.511]], "the_cover": {"atoms_per_nm2": 8.2, "height_over_the_conductor's_highest_atom_A": 0.49, "bonds_within_1.25_times_its_shortest_A": {"Si": [1.74, 2.15], "Co": [1.91]}, "percent_of_the_conductance": 4.7}, "percent_of_the_conductance_by_layer_from_the_top": [["Si", 2.6], ["Co", 14.2], ["Si", 2.2], ["Si", 2.0], ["Co", 16.3], ["Si", 2.4], ["Si", 2.7], ["Co", 18.6], ["Si", 2.6], ["Si", 3.1], ["Co", 24.1], ["Si", 4.5]]}, "structure_in_r²SCAN": {"repeat_A": [[3.757, 0.0, 0.0], [1.8785, 3.2536, 0.0]], "currents'_directions": {"[10-1]": [1.0, 0.0, 0.0], "[1-21]": [0.0, -1.0, 0.0]}, "atoms_A": [["Si", 3.807, 2.163, 7.526], ["Co", 1.929, 1.079, 8.18], ["Si", 0.05, -0.006, 8.951], ["Si", 1.925, 1.075, 10.466], ["Co", 0.046, -0.007, 11.254], ["Si", 3.803, 2.162, 12.002], ["Si", 0.039, -0.028, 13.556], ["Co", 3.793, 2.137, 14.304], ["Si", 1.919, 1.065, 15.082], ["Si", 3.894, 2.203, 16.593], ["Co", 1.985, 1.06, 17.362], ["Si", 0.062, 0.261, 18.358], ["N", 2.69, 2.025, 18.852]]}, "notes_on_the_results": {"doubts": ["In r²SCAN the cover is unstable to its molecules at this coverage."]}, "run_times": ["r²SCAN relaxation of a bulk crystal, in VASP, 2 runs (3 atoms): 20 to 49 s each on 16 vCPUs (AMD EPYC).", "r²SCAN bands of a bulk crystal, in VASP (3 atoms): 301 s on 32 vCPUs (AMD EPYC).", "PBEsol relaxation of a bulk crystal, in VASP, 2 runs (3 atoms): 12 to 26 s each on 16 vCPUs (AMD EPYC).", "PBEsol bands of a bulk crystal, in VASP (3 atoms): 138 s on 32 vCPUs (AMD EPYC).", "RPBE relaxation of a bulk crystal, in VASP, 2 runs (3 atoms): 9 to 20 s each on 16 vCPUs (AMD EPYC).", "RPBE bands of a bulk crystal, in VASP (3 atoms): 169 s on 32 vCPUs (AMD EPYC).", "PBEsol relaxation of a film, in VASP, 9 runs (12 to 13 atoms): 98 to 1,257 s each on 16 vCPUs (AMD EPYC, Intel Xeon).", "r²SCAN relaxation of a film, in VASP, 2 runs (12 to 13 atoms): 763 to 7,334 s each on 16 vCPUs (AMD EPYC, Intel Xeon).", "r²SCAN single point of a film, in VASP, 5 runs (12 to 13 atoms): 166 to 1,540 s each on 16 vCPUs (AMD EPYC).", "r²SCAN bands of a film, in VASP, 2 runs (12 to 13 atoms): 2,251 to 17,792 s each on 16 vCPUs (AMD EPYC).", "r²SCAN single point of a bulk crystal, in VASP (3 atoms): 129 s on 16 vCPUs (AMD EPYC).", "PBEsol bands of a film, in VASP, 2 runs (12 to 13 atoms): 676 to 11,589 s each on 16 vCPUs (AMD EPYC).", "PBEsol single point of a bulk crystal, in VASP (3 atoms): 29 s on 16 vCPUs (AMD EPYC).", "RPBE bands of a film, in VASP, 2 runs (12 to 13 atoms): 751 to 4,279 s each on 16 vCPUs (AMD EPYC).", "RPBE single point of a bulk crystal, in VASP (3 atoms): 45 s on 16 vCPUs (AMD EPYC).", "PBEsol relaxation of a film, in VASP, which ended unfinished, 2 runs (13 atoms): 1,268 to 2,600 s each on 16 vCPUs (AMD EPYC, Intel Xeon).", "r²SCAN relaxation of a molecule, in VASP, 2 runs (2 atoms): 21 to 35 s each on 16 vCPUs (AMD EPYC).", "r²SCAN single point of a molecule, in VASP (2 atoms): 20 s on 16 vCPUs (AMD EPYC).", "PBEsol single point of a film, in VASP (12 atoms): 59 s on 16 vCPUs (Intel Xeon).", "PBEsol relaxation of a molecule, in VASP, 2 runs (2 atoms): 8 to 25 s each on 16 vCPUs (AMD EPYC, Intel Xeon).", "PBEsol single point of a molecule, in VASP (2 atoms): 11 s on 16 vCPUs (AMD EPYC).", "RPBE single point of a film, in VASP (12 atoms): 93 s on 16 vCPUs (AMD EPYC).", "RPBE relaxation of a molecule, in VASP, 2 runs (2 atoms): 7 to 18 s each on 16 vCPUs (AMD EPYC, Intel Xeon).", "RPBE single point of a molecule, in VASP (2 atoms): 19 s on 16 vCPUs (AMD EPYC)."]}